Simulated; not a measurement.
{"formula": "YAl3O6", "space_group": "C2/c", "property": "Raman spectrum", "method": {"name": "harmonic modes at Γ, from force constants, Born charges and Raman tensors by perturbation theory in r²SCAN, with Placzek's formula for a powder's areas at 532 nm and 300 K, off resonance", "program": "The DFT code, with our own scripts for the modes, their symmetries and their areas", "known_error": "In our tests on 40 insulators, half of 110 measured Raman lines were met within 1.4%, and nine in ten within 7%; the line of largest area was the one that is measured strongest in 8 of 10 crystals (whose spectra we took from memory), and no efficiency was set against a measured one."}, "notes": ["Strongest means of largest area. Widths aren't calculated, and a narrow line may stand taller.", "Only a few kinds of bond are examined in naming a mode's motion, so it may also stretch others.", "The remaining notes are on the crystal's structure and ground state.", "The gap in r²SCAN is typically 20 to 30% too narrow, by our tests."], "caution": "Some of these results are doubtful; see the notes after them.", "structure": {"cell": {"a": 9.83, "b": 8.524, "c": 5.253, "beta": 104.29}, "sites": [["Y", "4e", 0, 0.1819, 0.25], ["Al", "4e", 0, 0.5869, 0.25], ["Al", "8f", 0.2141, 0.1011, 0.7844], ["O", "8f", 0.1015, 0.4113, 0.1199], ["O", "8f", 0.1255, 0.2711, 0.6566], ["O", "8f", 0.1399, -0.0329, 0.5326]], "relaxed_in": "r²SCAN", "starting_structure": "a calculated one from the Alexandria database"}, "values": {"lines_allowed_by_symmetry": 30, "strongest_line_cm-1": 151, "strongest_line_percent_of_area": 13, "strongest_line_efficiency_1e-9_per_cm_per_sr": 11, "total_efficiency_1e-9_per_cm_per_sr": 83, "lines": [{"frequency_cm-1": 127, "symmetry": "Bg", "area_percent_of_strongest": 2, "kinetic_energy_and_motion": "Y 76%"}, {"frequency_cm-1": 151, "symmetry": "Ag", "area_percent_of_strongest": 100, "kinetic_energy_and_motion": "O 45%, Y 31%, Al 24%"}, {"frequency_cm-1": 161, "symmetry": "Bg", "area_percent_of_strongest": 13, "kinetic_energy_and_motion": "Y 80%"}, {"frequency_cm-1": 195, "symmetry": "Ag", "area_percent_of_strongest": 28, "kinetic_energy_and_motion": "Y 53%, O 24%, Al 22%"}, {"frequency_cm-1": 206, "symmetry": "Bg", "area_percent_of_strongest": 3, "kinetic_energy_and_motion": "O 70%, Al 24%"}, {"frequency_cm-1": 248, "symmetry": "Bg", "area_percent_of_strongest": 11, "kinetic_energy_and_motion": "Al 50%, O 34%, Y 16%"}, {"frequency_cm-1": 250, "symmetry": "Ag", "area_percent_of_strongest": 76, "kinetic_energy_and_motion": "O 71%, Al 28%"}, {"frequency_cm-1": 287, "symmetry": "Bg", "area_percent_of_strongest": 3, "kinetic_energy_and_motion": "O 82%"}, {"frequency_cm-1": 292, "symmetry": "Ag", "area_percent_of_strongest": 12, "kinetic_energy_and_motion": "Al 60%, O 36%"}, {"frequency_cm-1": 334, "symmetry": "Bg", "area_percent_of_strongest": 4, "kinetic_energy_and_motion": "O 70%, Al 29%"}, {"frequency_cm-1": 340, "symmetry": "Ag", "area_percent_of_strongest": 44, "kinetic_energy_and_motion": "O 63%, Al 34%"}, {"frequency_cm-1": 341, "symmetry": "Ag", "area_percent_of_strongest": 1, "kinetic_energy_and_motion": "O 77%, Al 21%"}, {"frequency_cm-1": 356, "symmetry": "Bg", "area_percent_of_strongest": 11, "kinetic_energy_and_motion": "Al 57%, O 43%"}, {"frequency_cm-1": 384, "symmetry": "Bg", "area_percent_of_strongest": 11, "kinetic_energy_and_motion": "O 54%, Al 42%"}, {"frequency_cm-1": 392, "symmetry": "Ag", "area_percent_of_strongest": 75, "kinetic_energy_and_motion": "O 79%, Al 17%"}, {"frequency_cm-1": 432, "symmetry": "Ag", "area_percent_of_strongest": 50, "kinetic_energy_and_motion": "O 69%, Al 30%"}, {"frequency_cm-1": 435, "symmetry": "Bg", "area_percent_of_strongest": 20, "kinetic_energy_and_motion": "O 75%, Al 25%"}, {"frequency_cm-1": 482, "symmetry": "Bg", "area_percent_of_strongest": 4, "kinetic_energy_and_motion": "Al 72%, O 27%; stretches Al–O"}, {"frequency_cm-1": 504, "symmetry": "Ag", "area_percent_of_strongest": 30, "kinetic_energy_and_motion": "O 79%, Al 21%"}, {"frequency_cm-1": 526, "symmetry": "Bg", "area_percent_of_strongest": "<1", "kinetic_energy_and_motion": "O 93%"}, {"frequency_cm-1": 540, "symmetry": "Ag", "area_percent_of_strongest": 27, "kinetic_energy_and_motion": "O 67%, Al 33%"}, {"frequency_cm-1": 552, "symmetry": "Bg", "area_percent_of_strongest": 7, "kinetic_energy_and_motion": "O 56%, Al 41%"}, {"frequency_cm-1": 643, "symmetry": "Ag", "area_percent_of_strongest": 99, "kinetic_energy_and_motion": "O 71%, Al 28%"}, {"frequency_cm-1": 656, "symmetry": "Bg", "area_percent_of_strongest": 16, "kinetic_energy_and_motion": "Al 64%, O 36%; stretches Al–O"}, {"frequency_cm-1": 729, "symmetry": "Bg", "area_percent_of_strongest": 8, "kinetic_energy_and_motion": "O 88%; stretches Al–O"}, {"frequency_cm-1": 794, "symmetry": "Ag", "area_percent_of_strongest": 20, "kinetic_energy_and_motion": "O 69%, Al 31%; stretches Al–O"}, {"frequency_cm-1": 820, "symmetry": "Ag", "area_percent_of_strongest": 12, "kinetic_energy_and_motion": "O 73%, Al 27%; stretches Al–O"}, {"frequency_cm-1": 839, "symmetry": "Bg", "area_percent_of_strongest": 4, "kinetic_energy_and_motion": "O 67%, Al 32%; stretches Al–O"}, {"frequency_cm-1": 850, "symmetry": "Ag", "area_percent_of_strongest": 60, "kinetic_energy_and_motion": "O 77%, Al 23%; stretches Al–O"}, {"frequency_cm-1": 892, "symmetry": "Bg", "area_percent_of_strongest": 2, "kinetic_energy_and_motion": "O 83%, Al 17%; stretches Al–O"}], "optical_modes_by_where_symmetry_allows_them": {"Raman": "14Ag + 16Bg", "infrared": "13Au + 14Bu"}, "mean_electronic_permittivity": 3.26}, "ground_state": {"method": "r²SCAN", "program": "dft", "energy_above_hull_meV_per_atom": 42, "magnetic_order": "none"}, "notes_on_the_results": {"notes": ["The line at 643 cm⁻¹ is 99% as strong as the strongest, so a small error could make them change places.", "In the vibration at 151 cm⁻¹, with the largest move of an atom taken as 0.1 Å, the first-order changes of length include −0.05 to +0.12 Å for Y–O (2.32 to 2.54 Å long, and changing most at 2.54).", "For the three strongest lines, the sites with at least 15% of the kinetic energy are: O3 (39%), Y (31%) and Al2 (24%) in the Ag line at 151 cm⁻¹; O3 (50%) and Al2 (28%) in the Ag line at 643 cm⁻¹; O3 (37%), O2 (32%) and Al2 (24%) in the Ag line at 250 cm⁻¹. An element's sites are numbered in the structure's order.", "A separate calculation of its harmonic spectrum, by frozen waves, found no imaginary mode at its own wavevectors.", "The remaining notes are on the crystal's structure and ground state.", "The crystal's relaxation moved far from the starting structure."]}, "run_times": {"this_property": ["r²SCAN DFPT Γ-point phonons, permittivity and Born charges with their ground state (20 atoms, 48 k-points, further k-points of its own for the field's response): 58 s on 4 vCPUs (AMD EPYC 9R45).", "r²SCAN DFPT Raman tensors and χ⁽²⁾ with their ground state (20 atoms, 3×3×3 k-mesh, 4×4×4 k-mesh for the density and further k-points of its own for the field's response): 32 s on 16 vCPUs (AMD EPYC).", "Together these used 12 vCPU-minutes."]}}